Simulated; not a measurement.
{"formula": "NaCe4N5", "space_group": "C2/m", "property": "magnetic ground state among collinear orders", "method": {"name": "r²SCAN", "program": "dft", "known_error": "On compounds of Ce, Yb and the actinides in our tests, it told rightly whether a magnet has a net moment or is an antiferromagnet in 29 of 41, and gave moments to 30 of 43 that have no magnetic order. Its competing phases and elements may have used any of our builds. Put on one zero, their energies agreed within 0.13 meV per atom in nine of ten, but about one magnetic run in fifty ended in another state."}, "notes": ["The moments are spins alone, and a site's is that within a sphere whose radius is about 0.4 of its atom's shortest bond.", "A label such as Ce1 counts that element's sites, in the structure's order.", "The polarisation is averaged over about 0.1 eV.", "r²SCAN leaves the 4f electron of trivalent Ce at the Fermi level, which can make an insulator a metal. A partly filled 4f shell has several states in r²SCAN, and a calculation can end in one that is up to 0.1 eV per atom above the lowest.", "r²SCAN can give a metal moments that are too large, or that the real one lacks, and can choose the wrong order.", "The moment on Ce is the spin alone, without the orbital moment, which opposes the spin and is usually larger."], "caution": "Some of these results are doubtful; see the notes after them.", "structure": {"cell": {"a": 11.921, "b": 3.612, "c": 8.802, "beta": 121.57}, "sites": [["Na", "2a", 0, 0, 0], ["Ce", "4i", 0.2118, 0, 0.805], ["Ce", "4i", 0.4061, 0, 0.6116], ["N", "2c", 0, 0, 0.5], ["N", "4i", 0.2075, 0, 0.3188], ["N", "4i", 0.3765, 0, 0.1174]], "relaxed_in": "r²SCAN", "starting_structure": "a calculated one from the Alexandria database"}, "values": {"magnetic_order": "ferromagnetic", "kind_of_order_is_decided_in_this_method": false, "net_moment_μB_per_formula_unit": 1.86, "magnetisation_T": 0.13, "site_moments_μB": {"Ce1": 0.31, "Ce2": 0.55, "N1": -0.05, "N2": -0.04, "N3": -0.03}, "spin_polarisation_at_fermi_level_percent": 91, "list_of_orders": [{"order": "parallel spins", "energy_meV_per_magnetic_atom": 0}, {"order": "spins opposed in none of the Ce1–Ce2 pairs at 3.52 Å, all of the Ce1–Ce1 pairs at 3.55 Å, none of the Ce1–Ce2 pairs at 3.64 Å, all at 4.76 Å, none at 5.04 Å and none of the Ce1–Ce1 pairs at 5.09 Å", "energy_meV_per_magnetic_atom": 2.3}, {"order": "spins opposed in all of the Ce1–Ce2 pairs at 3.52 Å, none of the Ce1–Ce1 pairs at 3.55 Å, none of the Ce1–Ce2 pairs at 3.64 Å, none at 4.76 Å, all at 5.04 Å and none of the Ce1–Ce1 pairs at 5.09 Å", "energy_meV_per_magnetic_atom": 5.4}, {"order": "spins opposed in all of the Ce1–Ce2 pairs at 3.52 Å, all of the Ce1–Ce1 pairs at 3.55 Å, all of the Ce1–Ce2 pairs at 3.64 Å, all at 4.76 Å, all at 5.04 Å and all of the Ce1–Ce1 pairs at 5.09 Å", "energy_meV_per_magnetic_atom": 8.2}]}, "ground_state": {"method": "r²SCAN", "program": "dft", "energy_above_hull_meV_per_atom": 0}, "notes_on_the_results": {"notes": ["By their coarse meshes of k-points, the list's energies can be several meV off.", "The magnetic order is undecided, since the lowest states are too close to rank with confidence. One of them has opposed spins and no net moment, and the values are for another. The pairs that N bridges at over 140° are Ce–N–Ce at 4.76 to 5.15 Å (159 to 180°).", "This is the lowest state found from 25 collinear starts. The list's distances and energies, per Ce, are from rougher runs with fewer k-points, on the structure relaxed from parallel spins. With the full k-points, and relaxed only where that promised a gain, the best other state lies 2.4 meV per Ce higher. The list leaves out further states, from +6.5 up.", "It isn't a half-metal: the minority spin has a gap of 1.14 eV, but the Fermi level lies 0.23 eV above it."]}}